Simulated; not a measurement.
{"formula": "Bi4SiSe7", "space_group": "P-3m1", "property": "electric field gradients and quadrupole couplings", "method": {"name": "r²SCAN+rVV10", "program": "dft", "known_error": "In our tests on 74 crystals, 83 quadrupole couplings of various elements lay typically 10% from the measured ones, and within 25% four times in five, though small ones can be far off."}, "notes": ["The gradients are for atoms at rest. Vzz is the tensor's principal value of largest size. A coupling is the size of eQVzz/h, for the isotope's tabulated quadrupole moment Q (Stone, IAEA, INDC(NDS)-0833, 2021, and for Bi arXiv:2503.19488). A site's number counts its element's sites in the structure's order. The gradients are calculated with harder PAW data than usual, which can change the gradients at elements other than Bi by about a tenth.", "Spin–orbit coupling is left out, which can move the gradients at and beside Bi. In our tests it moved some heavy elements' by next to nothing, and Bi's in Bi₂Se₃ by over half.", "The remaining notes are on the crystal's structure and ground state.", "The ground state's two gaps alone don't show whether spin–orbit coupling has inverted the bands.", "Without spin–orbit coupling, the gap in r²SCAN+rVV10 of a compound of Pb, Bi or Po can be far wider than the real one, as it is in PbTe and Bi₂Te₃.", "With spin–orbit coupling a gap in r²SCAN+rVV10 is usually too narrow, unless the bands are inverted, so it needn't be nearer the real one than the gap without."], "structure": {"cell": {"a": 4.093, "c": 22.798}, "sites": [["Bi", "2d", "1/3", "2/3", 0.152], ["Bi", "2d", "1/3", "2/3", 0.4143], ["Si", "1a", 0, 0, 0], ["Se", "1b", 0, 0, 0.5], ["Se", "2c", 0, 0, 0.2214], ["Se", "2d", "1/3", "2/3", 0.655], ["Se", "2d", "1/3", "2/3", 0.9355]], "relaxed_in": "r²SCAN+rVV10", "starting_structure": "a calculated one from the Alexandria database"}, "values": {"sites": {"Bi1": {"Vzz_1e21_V_per_m2": -0.83, "asymmetry": 0.0, "Vzz_axis": "along c", "isotope": "209Bi", "quadrupole_coupling_size_MHz": 8.42, "highest_NQR_line_MHz": 1.4}, "Bi2": {"Vzz_1e21_V_per_m2": 1.85, "asymmetry": 0.0, "Vzz_axis": "along c", "isotope": "209Bi", "quadrupole_coupling_size_MHz": 18.9, "highest_NQR_line_MHz": 3.15}, "Si": {"Vzz_1e21_V_per_m2": 0.152, "asymmetry": 0.0}, "Se1": {"Vzz_1e21_V_per_m2": 9.06, "asymmetry": 0.0}, "Se2": {"Vzz_1e21_V_per_m2": -2.05, "asymmetry": 0.0}, "Se3": {"Vzz_1e21_V_per_m2": -1.82, "asymmetry": 0.0}, "Se4": {"Vzz_1e21_V_per_m2": 1.2, "asymmetry": 0.0}}}, "ground_state": {"method": "r²SCAN+rVV10", "program": "dft", "energy_above_hull_meV_per_atom": 112, "magnetic_order": "none"}, "notes_on_the_results": {"notes": ["By Löwdin's projections, Bi1's p orbital along the axis of Vzz holds 0.79 electrons, and the two across it 0.80 each on average; Bi2's p orbital along the axis of Vzz holds 0.78 electrons, and the two across it 0.79 each on average. These counts move charge from anions to cations, so they compare only between sites with like neighbours, and to about 0.03 electron. In our tests an imbalance of under 0.2 electron followed the gradient poorly."]}, "run_times": {"this_property": ["r²SCAN+rVV10 single point with electric field gradients (12 atoms, 144 k-points, 800 eV cutoff): 1.8 min on 4 vCPUs (Intel Xeon).", "r²SCAN+rVV10 single point (12 atoms, 144 k-points): 30 s on 4 vCPUs (AMD EPYC).", "Together these used 9.2 vCPU-minutes."]}}